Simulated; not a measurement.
{"formula": "TiNbPd6", "space_group": "P4/mmm", "property": "magnetic moments under pressure", "method": {"name": "r²SCAN, from cells of slightly less and more volume with the shape and atoms relaxed, at 0 K", "program": "dft", "known_error": "In our tests of r²SCAN on three strongly magnetic metals, the net moment's fall with pressure was within 12% of the measured one in two of them, but three times too small in YFe₂, and in 29 crystals whose d ln m/d ln V was 1 or more, another meta-GGA found no magnetic order in half, and typically differed by a factor of two in the rest."}, "notes": ["The remaining notes are on the crystal's structure and ground state.", "r²SCAN can give a metal moments that are too large, or that the real one lacks, and can choose the wrong order."], "caution": "Some of these results are doubtful; see the notes after them.", "values": {"log_moment_slope_with_log_volume": 1.55, "hydrostatic_bulk_modulus_GPa": 200}, "structure": {"cell": {"a": 5.549, "c": 3.921}, "sites": [["Ti", "1a", 0, 0, 0], ["Nb", "1c", 0.5, 0.5, 0], ["Pd", "2f", 0, 0.5, 0], ["Pd", "4k", 0.2499, 0.2499, 0.5]], "relaxed_in": "r²SCAN", "starting_structure": "a calculated one from the Alexandria database"}, "ground_state": {"method": "r²SCAN", "program": "dft", "energy_above_hull_meV_per_atom": 73, "magnetic_order": "antiferromagnetic"}, "notes_on_the_results": {"notes": ["With 2% less and more volume (steps of 0.02 in ln V), and the shape and atoms relaxed, in the same magnetic order, the pressure changes by +4.20 and −3.79 GPa, which is a bulk modulus of 200 GPa. Each 1% of volume changes a by 0.34% and c by 0.32%.", "The integral of the spin density's size, which is 0.18 μB per atom, changes by −3.04% when squeezed and by +3.17% when stretched, so d ln m/d ln V is 1.55.", "Its elastic constants didn't settle whether the structure is mechanically stable, and these results are for it with its symmetry kept."]}, "run_times": {"this_property": ["r²SCAN relaxation in a fixed cell, 5 runs (16 atoms, 392 k-points, spin-polarised): from 41 s (1 step) to 77 s (3 steps) on 16 vCPUs (Intel Xeon), summing to 4.3 min."]}}